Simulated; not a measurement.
{"formula": "HfGeBr6", "space_group": "C2/m", "property": "refractive index and optical absorption", "method": {"name": "r²SCAN+rVV10 by independent particles, moved to HSE06's gap, without excitons, local fields, phonons or spin–orbit coupling", "program": "dft", "known_error": "In our tests on 54 crystals with direct gaps over 1.2 eV, it missed the refractive index measured below the gap by 3% on average, while Abbe numbers were about a quarter too high, and absorption near the edge was often only half the measured."}, "notes": ["Local fields would lower the index and the absorption most for light polarised perpendicular to its layers. In our tests on four layered semiconductors, that index less the one within the layers was 0.2 to 0.6 too high, so a large birefringence may be half the real one, and a small one many times too small or of the wrong sign.", "The onsets share the error of HSE06's gap. In our tests on 31 oxides and halides of Zn, Cd, Ga, In, Ge, Sn or Sb, HSE06's gap was nearly always narrower than the measured one, by 0.55 eV on average.", "Coordinates of k are in the reciprocal axes of the conventional cell.", "The remaining notes are on the crystal's structure and ground state.", "The gap of a halide in r²SCAN+rVV10 is typically 25 to 35% too narrow, by our tests."], "caution": "Some of these results are doubtful; see the notes after them.", "values": {"refractive_index_at_long_wavelengths": 2.26, "electronic_permittivity": 5.1, "refractive_index_at_589_nm": 2.41, "refractive_index_at_589_nm_by_polarisation": {"along b": 2.21, "at 32° from c": 2.49, "at 50° from a": 2.54}, "birefringence_at_long_wavelengths": 0.222, "birefringence_at_589_nm": 0.33, "abbe_number": 9.5, "onset_of_direct_absorption_at_1_per_μm_eV": 3.17, "onset_above_band_gap_eV": 0.05, "onset_of_direct_absorption_at_10_per_μm_eV": 3.28, "direct_absorption_at_589_nm_per_μm": 0, "efficiency_of_an_ideal_solar_cell_0.5_μm_thick_by_direct_absorption_percent": 3.0}, "structure": {"cell": {"a": 6.68, "b": 11.508, "c": 6.654, "beta": 108.04}, "sites": [["Hf", "2a", 0, 0, 0], ["Ge", "2d", 0, 0.5, 0.5], ["Br", "4i", 0.2443, 0, 0.7636], ["Br", "8j", 0.2342, 0.1602, 0.2403]], "relaxed_in": "r²SCAN+rVV10", "starting_structure": "a calculated one from the Alexandria database"}, "ground_state": {"method": "r²SCAN+rVV10", "program": "dft", "energy_above_hull_meV_per_atom": 52, "magnetic_order": "none"}, "notes_on_the_results": {"notes": ["Every transition is moved up by 0.54 eV, which makes the least direct gap 3.16 eV, as in HSE06. The band gap in HSE06 is 3.12 eV, and without phonons nothing is absorbed between the two.", "The transition across r²SCAN+rVV10's least direct gap, at the zone-boundary point k = (0, 0, 0.5), is allowed: its Kane energy 2|p|²/m is 1.77 eV, as a mean over polarisations. Another strong transition lies only 0.07 eV higher, and isn't counted.", "Some polarisation reaches 1 per μm at 3.16 eV, and at 3.82 eV all of them do, a spread of 0.66 eV. The first polarisation lies at 13° from c and the last along b, 90° apart.", "Up to 10 eV, the mean ε₂, smoothed by 0.1 eV, has peaks of 4.8 at 3.5 eV, 9.5 at 5.1 eV and 5.7 at 5.9 eV.", "Sunlight (AM1.5G) offers 1.3 mA/cm² above the band gap of 3.12 eV, of which a film 500 nm thick on a mirror, with no reflection at its front, absorbs 1.1. With only the radiative loss of a perfect absorber with that gap, a film's efficiency would be 3.0%.", "Spin–orbit coupling, which is left out, narrows the least direct gap by 0.08 eV, and may move the onsets by as much.", "The remaining notes are on the crystal's structure and ground state.", "The crystal lies 52 meV per atom above another structure of this formula, one from our own calculations in space group R3."]}, "run_times": {"this_property": ["HSE06 single point with band energies (8 atoms, 36 k-points, bands at 6 k-points): 15 s on 16 vCPUs (Intel Xeon).", "r²SCAN+rVV10 single point with independent-particle optics (8 atoms, 84 k-points, 89 bands, k·p interpolation between the k-points): 87 s on 4 vCPUs (Intel Xeon).", "r²SCAN+rVV10 single point with independent-particle optics (8 atoms, 84 k-points, 1 k-point for the optics, 24 empty bands): 44 s on 4 vCPUs (Intel Xeon).", "Together these used 13 vCPU-minutes."]}}